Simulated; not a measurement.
{"formula": "CrRuRh2", "space_group": "Pmm2", "property": "magnetocrystalline anisotropy and orbital moments", "method": {"name": "r²SCAN with spin–orbit coupling, in the projected form, by second variation, summed by tetrahedra", "program": "dft", "known_error": "On 20 ferromagnetic metals in our tests, given their measured structures and orders, it had the measured easy direction for 16 and the anisotropy constant within a factor of two for 10, but another order can reverse its sign. r²SCAN has no unique form for spins that can tilt. On 60 random magnets with small cells, in the DFT code but with smearing, older PAW data and coarser k-meshes, the spin–orbit part in its multicollinear form, which we trust less, differed from the projected form's by a median of 21%, and had the other sign for 6. In the projected form, second variation came within 10% of self-consistent runs for 56 of the 58 of those that had both."}, "notes": ["The anisotropy is for 0 K, and includes the dipolar energy. We haven't tested the orbital moments against measurements.", "The remaining notes are on the crystal's structure and ground state.", "r²SCAN puts the magnetic metals Cr, Fe and Co too low in energy beside many of their compounds, so one that has been made can seem unstable, most of all where that element is among its competing phases.", "r²SCAN can give a metal moments that are too large, or that the real one lacks, and can choose the wrong order."], "values": {"anisotropy_constant_MJ_per_m3": 0.38, "anisotropy_energy_meV_per_magnetic_atom": 0.13, "easy_axis": "b", "hard_axis": "a", "direction_is_clear_of_the_k_point_error": true, "orbital_moments_μB": {"spins along b": {"Cr": 0.009}, "spins along c": {"Cr": 0.007}}}, "structure": {"cell": {"a": 2.696, "b": 4.277, "c": 4.674}, "sites": [["Cr", "1a", 0, 0, 0], ["Ru", "1b", 0, 0.5, 0.3304], ["Rh", "1c", 0.5, 0, 0.4901], ["Rh", "1d", 0.5, 0.5, 0.837]], "relaxed_in": "r²SCAN", "starting_structure": "a calculated one from the Alexandria database"}, "ground_state": {"method": "r²SCAN", "program": "dft", "energy_above_hull_meV_per_atom": 27, "magnetic_order": "antiferromagnetic"}, "notes_on_the_results": {"notes": ["In the calculated order, spins are opposed in all of the Cr–Cr pairs at 2.70 Å. The real crystal's pattern can be another.", "Spin–orbit coupling is added to the collinear state by second variation. In r²SCAN the spin moments within atomic spheres are Cr ±2.63 μB.", "The easiest direction is b. Spins along c cost 0.126 meV per magnetic atom more, and along a, the hardest, 0.174. The barrier between the first two is K = 0.376 MJ/m³, to within about 0.029 from the k-points and how they are summed.", "In meV per magnetic atom, the energy along c less that along b is made of +0.117 from spin–orbit coupling in second variation with smearing, +0.012 from removing the smearing and −0.002 from the dipolar fields between the atoms (without a sample's shape). Half the change in each element's spin–orbit energy is Cr −0.064, Ru +0.133, Rh +0.052. That splits what two elements cause together equally between them, and would add up to the first part if second order were exact.", "Orbital moments are means over a site's atoms, projected on orthogonalised (Löwdin) atomic orbitals, in second variation, and positive where parallel to the atom's spin.", "The dipolar part is summed over the spin density of the run without spin–orbit coupling. It leaves out each atom's field on itself, taking an atom to be all the points that lie nearest to it. With touching spheres as the atoms, it would be −0.003 meV per magnetic atom, in place of −0.002.", "In its projected form, r²SCAN sees the spin density only along the direction that is being tested, so a tilt of the spins away from that direction has no exchange field.", "The finest k-mesh has 2,880 points. The directions' energies are summed on it by tetrahedra, which have no smearing but converge more slowly with the k-mesh. The density, the spin and orbital moments and the elements' shares have a Gaussian smearing of 0.1 eV. The PAW data and the cutoff, of 528 eV, are the defaults of the DFT code."]}, "run_times": {"this_property": ["r²SCAN single point (8 atoms, 360 k-points, spin-polarised): 99 s on 4 vCPUs (Intel Xeon).", "NumPy and SciPy, dipolar sum over the spin density: 7 s on 4 vCPUs (Intel Xeon).", "r²SCAN single point with force-theorem magnetic anisotropy, continued from the converged state (8 atoms, 360 k-points, 2,880-point k-mesh for the non-self-consistent bands, spin-polarised): 15 min on 4 vCPUs (Intel Xeon).", "Together these used 66 vCPU-minutes."]}}